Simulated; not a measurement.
{"material": "amorphous W₅₀B₂₇Ta₁₅Si₈", "nominal_atomic_percent": {"B": 27.0, "Si": 8.0, "Ta": 15.0, "W": 50.0}, "how_its_cells_were_made": "The learned potential PET-MAD-S 1.6 cooled 6 melts of about 100 atoms (starting temperature 4500 K) at 120 K/ps, with its pressure corrected to DFT's, to 45% of their starting temperature, and then to 300 K in a few ps. VASP, in r²SCAN at one k-point, without spin, then relaxed each glass's atoms and volume at 0 K. So fast a quench leaves more disorder than a real glass has, and the composition may really crystallise or unmix.", "cell": "Number 6 of 6. One cell's values scatter about the glass's.", "atoms_in_the_cell": {"B": 27, "Si": 8, "Ta": 15, "W": 50}, "structure": {"method": "A learned potential's quench, relaxed in r²SCAN by VASP.", "cubic_cell_side_angstrom": 11.092, "positions_angstrom": {"B": [[2.55, 0.2, 0.7], [10.69, 6.07, 2.43], [2.33, 1.36, 7.28], [9.33, 10.5, 3.06], [9.07, 3.27, 3.12], [7.1, 2.16, 8.47], [1.42, 4.78, 0.24], [7.58, 3.52, 4.16], [6.25, 6.02, 2.14], [6.36, 10.1, 0.33], [2.28, 3.92, 5.58], [2.75, 9.14, 3.16], [0.24, 8.94, 5.68], [9.51, 5.22, 10.43], [10.36, 5.78, 8.98], [6.79, 5.1, 6.86], [0.17, 1.53, 10.03], [10.44, 1.95, 0.39], [2.0, 9.66, 1.65], [8.63, 2.35, 7.46], [3.9, 8.21, 6.53], [4.26, 6.83, 5.59], [10.55, 11.09, 9.59], [3.48, 7.55, 9.0], [9.81, 5.22, 5.6], [8.87, 10.35, 9.39], [0.61, 8.72, 0.98]], "Si": [[5.45, 2.81, 10.68], [6.87, 10.66, 4.93], [3.84, 5.53, 8.77], [5.62, 0.19, 6.78], [2.5, 3.1, 3.31], [7.36, 7.47, 3.34], [8.66, 2.17, 1.19], [5.2, 0.62, 3.29]], "Ta": [[6.98, 3.87, 1.94], [10.45, 10.0, 7.53], [4.66, 7.53, 3.1], [10.94, 1.78, 7.69], [8.22, 0.35, 6.9], [5.22, 3.06, 3.72], [1.73, 8.51, 7.72], [1.84, 0.11, 9.16], [4.19, 9.96, 4.78], [4.32, 9.9, 1.56], [9.65, 8.26, 2.11], [6.7, 2.84, 6.21], [6.11, 5.53, 4.6], [3.81, 1.71, 5.54], [3.21, 6.55, 0.24]], "W": [[1.64, 7.26, 2.33], [4.27, 9.64, 8.13], [8.8, 5.43, 3.57], [8.95, 4.43, 7.69], [7.87, 3.79, 10.43], [2.99, 5.54, 4.26], [2.41, 8.98, 10.54], [3.95, 1.98, 1.43], [10.42, 0.18, 5.11], [3.18, 3.8, 10.45], [6.43, 1.1, 1.1], [1.44, 2.45, 0.93], [2.47, 3.47, 7.84], [8.9, 1.58, 9.64], [0.41, 4.7, 6.93], [0.39, 10.92, 0.65], [1.73, 10.7, 6.15], [6.14, 8.37, 5.53], [2.27, 8.01, 5.01], [9.48, 2.93, 5.37], [5.88, 5.89, 10.91], [6.71, 11.03, 9.32], [7.81, 8.81, 7.95], [10.63, 1.53, 2.81], [10.26, 4.13, 1.34], [5.56, 6.89, 7.61], [8.74, 10.81, 0.7], [8.12, 6.69, 6.04], [1.49, 6.12, 9.16], [6.99, 9.79, 2.64], [0.03, 6.56, 0.17], [2.3, 0.43, 3.06], [8.98, 9.06, 4.99], [0.31, 4.34, 3.92], [4.35, 0.27, 10.39], [0.43, 9.64, 3.37], [4.38, 4.53, 6.39], [8.06, 6.52, 9.13], [10.92, 6.95, 4.57], [7.96, 1.28, 3.54], [7.94, 8.57, 10.77], [4.56, 1.84, 8.3], [11.09, 3.77, 9.8], [10.39, 7.24, 7.25], [5.3, 8.45, 10.22], [8.31, 6.22, 0.95], [4.26, 4.9, 2.03], [1.08, 2.11, 5.29], [5.98, 4.21, 8.72], [10.61, 8.88, 10.01]]}}, "density": {"method": "The volume that VASP's r²SCAN gave after the learned potential's quench.", "known_error": "Against 31 measured amorphous metals it was 3% high on average, and its root-mean-square error in a change was 9%.", "g_per_cm3": 15.1}, "resistivity": {"method": "Calculated by the Kubo–Greenwood formula, in r²SCAN without spin, by our plane-wave PAW DFT code, at 500 eV on a shifted 3×3×3 mesh. The formula's delta function is broadened to a half-width of 0.1 eV at 1/e of its height. The conductivity is averaged over the axes. The structure is VASP's relaxed one, with no thermal motion, so the temperature enters only by the Fermi function. Spin–orbit coupling, localisation beyond the cell, and a real sample's impurities, voids and surfaces are left out.", "known_error": "It narrowly missed our bar on 93 measured amorphous metals with under 40% of Mn, Fe and Co. It was about 10% low on average, and the root-mean-square error of the logarithm was 26% (32% among films), against 53% for one constant. By a split made afterwards, the 71 that are based on transition metals give 21% against 28%, with 83% of clearly different pairs in the right order, where our bar is 85%. All ten that measure over 300 µΩ cm came out at 0.4 to 0.7 of that. Only one of the 93 held nitrogen, and none was a boride or phosphide of an early transition metal.", "cautions": ["Some of these results are doubtful; see the notes after them."], "at_300_k_microohm_cm": 179.0, "at_other_broadenings_microohm_cm": {"0.05 eV": 184.0, "0.2 eV": 172.0, "0.4 eV": 160.0}, "notes_on_the_results": {"cautions": ["In this cell, the program found no broadening at which the conductivity is level at 300 K.", "Among the checked alloys that were calculated at 100 to 200 µΩ cm, one constant did as well as this method (22%), so a small difference from another such alloy may not be real."]}}, "density_of_states": {"method": "Our sums over the same levels, in r²SCAN without spin, by our plane-wave PAW DFT code, each broadened by exp(−x²/s²) with s = 0.15 eV, and counting both spins.", "known_error": "It wasn't checked against measurements. A measured Sommerfeld coefficient is larger than the bare one, by the electrons' coupling to vibrations and spins.", "at_the_fermi_level_per_ev_and_atom": 0.44}, "run_times": ["r²SCAN ground state and Kubo–Greenwood sums in our DFT code (100 atoms): 192 s on 16 vCPUs (AMD EPYC)."]}